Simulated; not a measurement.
{"material": "amorphous SiO₂/largely crystalline HfO₂ with an oxide layer of 75% V and 25% Y", "family": "dipole layers between amorphous silica and largely crystalline hafnia", "design": {"dopant": "V", "codopant": "Y", "share": 25}, "added_cations_1e14_per_cm2": {"V": 5.44, "Y": 1.81}, "method": "Learned potentials made this structure. NEP89 quenched the two films, and PET-MAD relaxed them, and then, with every mass set to 25 u, melted the middle of the stack at 5000 K, held it at 3200 K for 4.5 ps, cooled it to 1400 K in 9 ps and then to 100 K, and relaxed it. r²SCAN at 500 eV (PAW, Γ point, dipole correction) then relaxed it for up to 12 steps, towards 0.12 eV/Å. Atoms tagged 0 stayed where the potentials put them, and those tagged 2 moved as one body. The undoped stacks' and crystalline oxides' values were calculated beforehand in the DFT code, with the same PAW files. A threshold shift is the vacuum step of a blank, which is the same stack with a layer of HfO₂, less this stack's.", "check_against_measurements": "This method missed its check: for six elements, differences between mean shifts were 0.32 V off, where 0.25 was allowed and predicting no change gives 0.44. That supports a large change's direction, and not its size. The other quantities are unchecked. No measured shift was compared for V. Measured with Y alone, in other stacks: −0.14 V for 0.1 nm of its oxide, and −0.22 V for 0.7 nm (Zheng et al., IEEE Transactions on Electron Devices, 2022).", "limits": "There is no silicon channel, gate metal or fixed charge, and the layer was put at the interface by hand. The potentials have no explicit long-range electrostatics. PET-MAD's energies favour large dipoles more than r²SCAN's do, so it probably exaggerates differences between layers. The slab's free faces can set its gap. The melt's height is fixed by an assumed volume for each oxide, which the added thickness mostly repeats.", "note": "This is one small glass. Its step scatters from glass to glass by 0.6 to 1.2 V, depending on the layer, so only the mean of many is a prediction. A state's shares are as the DFT code divides it among the atoms, and another division would give other shares.", "zero_of_the_shifts": "The blank only adds HfO₂ to HfO₂, which should shift nothing, yet its vacuum step lies 0.26 ± 0.05 V from that of the stack with no layer, for an unknown cause. So the zero of these shifts is unsure by about that much, and those from the blank were mostly more negative than the measured ones.", "threshold_shift_of_all_cells_V": {"mean": -0.318, "standard_error": 0.074, "cells": 126, "mean_from_the_stack_with_no_layer": -0.05}, "r2SCAN": {"vacuum_step_hafnia_less_silica_eV": -2.603, "slab_gap_eV": 1.034, "highest_filled_state_shares": {"O": 0.95, "Si": 0.03, "Hf": 0.0, "V": 0.0, "Y": 0.01}, "lowest_empty_state_shares": {"O": 0.27, "Si": 0.01, "Hf": 0.01, "V": 0.71, "Y": 0.0}, "threshold_shift_V": 0.976, "largest_force_left_eV_per_angstrom": 0.094, "dopants": {"V": {"effective_coordination_number": 3.91, "oxygen_bond_angstrom": 1.716, "share_of_its_oxygens_on_Si": 0.18, "share_of_its_oxygens_on_Hf": 0.5}, "Y": {"effective_coordination_number": 4.16, "oxygen_bond_angstrom": 2.187, "share_of_its_oxygens_on_Si": 0.44, "share_of_its_oxygens_on_Hf": 0.33}}, "Si_O_Si_bridges": 43, "oxygens_on_one_Si": 10, "O_O_bonds": 0}, "structure_from_the_learned_potentials": {"cell_angstrom": [10.5, 10.5, 30.0], "elements": "O O O Si O Si Si Si O O O O O O Si O Si Si O O O O O O Si O Si O O Si Si Si O Si O O O Si Si O O O O O O O O Si O O O Si O Si O O O O O O Si O Si O Si O Si O Si O Si O O O O O O O Hf O O O O O O Hf Hf Hf O Hf O Hf O O Hf O O O O O O O O O O Hf O O Hf O O O O Hf O Hf Hf O O O O Hf O Hf O O Hf O O O Hf Hf O O Hf Hf Hf Hf O Hf Hf O O Hf V O V V O Y O O O O O V O O O O O O O V Y O O O V O", "tags": "10100011111111100111100011000101010111110011101110101110000000100111000011211211212212221111122212121121122211221111222221211221111121222221222111111111111111111111111111", "positions_angstrom": [[8.009, 1.061, 15.343], [4.009, 0.845, 5.82], [5.233, 10.2, 12.377], [4.506, 9.771, 5.935], [3.148, 3.468, 6.287], [2.521, 4.906, 6.884], [2.86, 5.008, 9.773], [8.934, 2.089, 9.862], [6.18, 2.017, 13.344], [9.158, 5.288, 10.723], [4.816, 0.236, 18.45], [10.225, 9.332, 12.092], [1.209, 5.134, 9.836], [8.88, 0.754, 10.769], [5.161, 1.34, 12.364], [4.399, 2.02, 8.18], [7.486, 9.611, 6.126], [4.0, 2.124, 9.8], [3.593, 1.519, 12.789], [1.114, 1.62, 12.421], [7.58, 9.311, 12.023], [7.993, 0.663, 5.985], [10.472, 0.589, 6.369], [8.596, 8.468, 5.712], [6.065, 9.214, 11.45], [6.425, 5.395, 10.316], [9.773, 7.464, 6.268], [3.448, 8.718, 5.224], [9.188, 4.302, 8.397], [2.436, 0.89, 11.849], [3.411, 1.947, 6.882], [7.666, 4.602, 11.039], [0.634, 7.739, 5.378], [0.535, 1.804, 13.922], [2.069, 1.305, 7.541], [2.28, 9.77, 11.974], [2.822, 6.348, 14.678], [8.903, 9.712, 11.23], [10.194, 4.474, 9.783], [7.76, 3.094, 10.368], [2.666, 6.396, 6.176], [0.243, 10.16, 8.765], [8.947, 8.73, 9.93], [3.339, 3.548, 10.216], [9.656, 2.553, 13.88], [9.349, 5.873, 6.195], [5.935, 9.755, 9.906], [1.152, 8.682, 11.659], [1.03, 8.149, 10.125], [8.902, 1.745, 8.263], [5.253, 1.862, 10.791], [9.834, 4.478, 6.909], [3.803, 6.12, 10.493], [3.758, 6.708, 15.922], [10.338, 2.896, 10.15], [1.863, 9.152, 7.064], [10.144, 7.732, 7.845], [6.03, 9.548, 5.353], [9.42, 3.087, 6.103], [0.948, 4.583, 7.057], [9.185, 1.55, 6.663], [3.348, 5.159, 8.241], [5.365, 6.61, 10.281], [7.209, 9.273, 7.689], [2.166, 7.961, 5.949], [10.035, 6.766, 14.063], [10.341, 8.638, 9.141], [4.968, 5.672, 16.13], [1.078, 0.036, 7.425], [4.611, 9.432, 7.532], [5.838, 8.989, 8.487], [5.655, 7.423, 8.875], [4.645, 8.399, 18.329], [9.408, 7.398, 16.811], [1.672, 4.284, 24.724], [3.23, 3.326, 20.318], [7.062, 9.124, 19.683], [4.111, 0.775, 24.774], [3.98, 2.032, 19.035], [1.557, 6.282, 19.475], [1.708, 2.537, 22.767], [3.594, 3.299, 17.509], [1.671, 0.784, 24.72], [6.924, 7.778, 24.725], [0.434, 0.812, 21.134], [5.549, 4.278, 23.251], [0.301, 4.28, 23.249], [8.217, 6.027, 24.349], [4.92, 5.7, 19.124], [6.946, 2.317, 20.655], [5.819, 2.792, 19.018], [10.388, 6.073, 20.589], [6.268, 4.234, 21.163], [4.114, 4.277, 24.775], [5.549, 0.776, 23.252], [9.362, 0.78, 24.776], [9.383, 3.288, 17.079], [1.71, 9.528, 22.766], [0.537, 0.167, 14.47], [9.365, 4.279, 24.774], [7.849, 0.978, 17.95], [8.217, 5.182, 15.555], [9.68, 2.532, 22.959], [7.258, 5.031, 18.388], [9.957, 5.453, 18.639], [8.215, 9.526, 24.35], [9.685, 9.532, 22.961], [4.432, 2.526, 22.961], [8.624, 9.225, 20.779], [2.663, 0.767, 19.993], [6.959, 6.029, 22.765], [9.683, 6.029, 22.955], [0.204, 8.012, 21.173], [3.43, 7.082, 19.277], [6.413, 2.922, 16.344], [5.414, 4.347, 17.526], [8.214, 2.529, 24.351], [4.434, 9.526, 22.958], [6.96, 9.523, 22.768], [6.924, 4.281, 24.721], [1.673, 7.777, 24.718], [1.506, 2.563, 20.69], [1.71, 6.025, 22.762], [0.832, 7.223, 17.591], [3.313, 8.594, 20.637], [4.434, 6.026, 22.958], [0.298, 0.782, 23.251], [5.53, 0.864, 21.03], [0.563, 5.518, 16.148], [8.67, 3.076, 19.634], [1.55, 9.609, 20.428], [9.614, 1.125, 18.912], [9.365, 7.777, 24.771], [8.342, 0.777, 20.654], [0.301, 7.778, 23.246], [5.552, 7.776, 23.251], [2.965, 6.026, 24.347], [2.964, 2.528, 24.35], [4.114, 7.776, 24.775], [6.6, 6.037, 20.431], [2.965, 9.525, 24.349], [6.957, 2.527, 22.768], [6.921, 0.777, 24.721], [5.187, 9.511, 20.104], [1.29, 6.244, 13.75], [1.235, 4.787, 13.177], [1.184, 10.272, 15.997], [6.952, 1.234, 16.501], [2.97, 0.065, 16.506], [1.321, 3.46, 16.846], [1.566, 7.332, 12.455], [1.149, 8.583, 16.046], [5.552, 7.595, 21.074], [0.178, 0.448, 17.149], [2.803, 6.554, 17.273], [8.8, 4.213, 18.319], [9.973, 9.69, 19.397], [0.316, 4.214, 21.155], [2.813, 1.09, 10.272], [1.491, 2.35, 15.144], [1.76, 8.649, 18.641], [5.726, 10.417, 16.115], [4.224, 8.275, 15.861], [9.5, 6.203, 15.587], [7.682, 3.264, 14.163], [0.739, 2.452, 18.804], [5.58, 7.675, 11.496], [7.464, 4.618, 12.604], [4.415, 9.688, 16.917], [8.47, 6.87, 20.473]]}, "structure_after_r2SCAN": {"cell_angstrom": [10.5, 10.5, 30.0], "elements": "O O O Si O Si Si Si O O O O O O Si O Si Si O O O O O O Si O Si O O Si Si Si O Si O O O Si Si O O O O O O O O Si O O O Si O Si O O O O O O Si O Si O Si O Si O Si O Si O O O O O O O Hf O O O O O O Hf Hf Hf O Hf O Hf O O Hf O O O O O O O O O O Hf O O Hf O O O O Hf O Hf Hf O O O O Hf O Hf O O Hf O O O Hf Hf O O Hf Hf Hf Hf O Hf Hf O O Hf V O V V O Y O O O O O V O O O O O O O V Y O O O V O", "tags": "10100011111111100111100011000101010111110011101110101110000000100111000011211211212212221111122212121121122211221111222221211221111121222221222111111111111111111111111111", "positions_angstrom": [[7.52, 0.824, 15.434], [4.009, 0.845, 5.82], [5.08, 10.153, 12.364], [4.506, 9.771, 5.935], [3.148, 3.468, 6.287], [2.521, 4.906, 6.884], [2.834, 5.02, 9.762], [8.906, 2.088, 9.848], [5.924, 1.951, 13.405], [9.124, 5.264, 10.741], [4.334, -0.189, 18.764], [10.111, 9.319, 12.129], [1.182, 5.13, 9.818], [8.845, 0.766, 10.772], [4.97, 1.283, 12.357], [4.399, 2.02, 8.18], [7.486, 9.611, 6.126], [3.916, 2.123, 9.785], [3.415, 1.5, 12.774], [0.928, 1.465, 12.536], [7.49, 9.378, 12.029], [7.993, 0.663, 5.985], [10.472, 0.589, 6.369], [8.596, 8.468, 5.712], [5.986, 9.224, 11.444], [6.397, 5.392, 10.374], [9.773, 7.464, 6.268], [3.448, 8.718, 5.224], [9.188, 4.302, 8.397], [2.267, 0.877, 11.83], [3.411, 1.947, 6.882], [7.639, 4.56, 11.042], [0.634, 7.739, 5.378], [0.401, 1.587, 14.059], [2.069, 1.305, 7.541], [2.18, 9.754, 11.903], [2.359, 5.984, 14.909], [8.822, 9.727, 11.224], [10.17, 4.471, 9.785], [7.706, 3.08, 10.318], [2.666, 6.396, 6.176], [0.243, 10.16, 8.765], [8.887, 8.759, 9.918], [3.323, 3.568, 10.213], [9.449, 2.192, 14.094], [9.349, 5.873, 6.195], [5.894, 9.765, 9.904], [1.032, 8.668, 11.691], [0.912, 8.09, 10.18], [8.902, 1.745, 8.263], [5.135, 1.811, 10.805], [9.834, 4.478, 6.909], [3.776, 6.135, 10.488], [3.265, 6.335, 16.182], [10.299, 2.896, 10.182], [1.863, 9.152, 7.064], [10.144, 7.732, 7.845], [6.03, 9.548, 5.353], [9.42, 3.087, 6.103], [0.948, 4.583, 7.057], [9.185, 1.55, 6.663], [3.348, 5.159, 8.241], [5.343, 6.61, 10.275], [7.209, 9.273, 7.689], [2.166, 7.961, 5.949], [9.932, 6.202, 14.19], [10.293, 8.648, 9.14], [4.447, 5.278, 16.435], [1.078, 0.036, 7.425], [4.611, 9.432, 7.532], [5.838, 8.989, 8.487], [5.655, 7.423, 8.875], [4.167, 7.984, 18.611], [8.984, 6.994, 16.89], [1.146, 3.844, 25.038], [2.707, 2.859, 20.659], [6.576, 8.655, 19.981], [3.585, 0.335, 25.088], [3.458, 1.607, 19.34], [1.037, 5.856, 19.749], [1.181, 2.097, 23.082], [3.053, 2.877, 17.835], [1.145, 0.344, 25.035], [6.398, 7.338, 25.039], [-0.095, 0.351, 21.465], [5.022, 3.838, 23.565], [-0.226, 3.84, 23.563], [7.691, 5.587, 24.663], [4.379, 5.281, 19.428], [6.412, 1.904, 20.956], [5.294, 2.368, 19.33], [9.889, 5.645, 20.889], [5.737, 3.816, 21.468], [3.588, 3.837, 25.089], [5.022, 0.336, 23.566], [8.835, 0.34, 25.091], [8.825, 2.961, 17.342], [1.183, 9.088, 23.081], [0.493, -0.044, 14.682], [8.838, 3.839, 25.088], [7.405, 0.595, 18.074], [7.872, 4.824, 15.622], [9.154, 2.091, 23.273], [6.712, 4.648, 18.638], [9.37, 5.115, 18.962], [7.689, 9.086, 24.664], [9.159, 9.092, 23.275], [3.906, 2.086, 23.275], [8.155, 8.818, 21.041], [2.081, 0.351, 20.22], [6.432, 5.589, 23.08], [9.157, 5.589, 23.269], [-0.321, 7.602, 21.469], [2.903, 6.679, 19.533], [5.889, 2.565, 16.633], [4.864, 3.934, 17.806], [7.688, 2.088, 24.666], [3.907, 9.086, 23.273], [6.434, 9.083, 23.082], [6.397, 3.841, 25.036], [1.147, 7.337, 25.032], [0.964, 2.113, 20.996], [1.183, 5.585, 23.076], [0.315, 6.808, 17.849], [2.819, 8.198, 20.911], [3.908, 5.586, 23.272], [-0.229, 0.342, 23.565], [5.007, 0.426, 21.335], [0.079, 5.045, 16.563], [8.095, 2.676, 19.898], [1.04, 9.18, 20.71], [9.075, 0.734, 19.138], [8.839, 7.337, 25.085], [7.811, 0.358, 20.883], [-0.226, 7.338, 23.56], [5.026, 7.336, 23.566], [2.438, 5.586, 24.661], [2.437, 2.088, 24.664], [3.587, 7.336, 25.089], [6.073, 5.618, 20.725], [2.439, 9.085, 24.663], [6.431, 2.087, 23.083], [6.394, 0.337, 25.036], [4.71, 9.068, 20.4], [1.128, 6.026, 13.617], [1.25, 4.71, 12.767], [0.814, 9.921, 16.263], [6.496, 0.922, 16.636], [2.535, -0.311, 16.839], [0.811, 2.964, 17.092], [1.419, 7.415, 12.653], [0.65, 8.252, 16.341], [5.035, 7.159, 21.396], [-0.182, 0.28, 17.336], [2.294, 6.215, 17.522], [8.259, 3.843, 18.61], [9.462, 9.297, 19.615], [-0.212, 3.785, 21.475], [2.663, 1.153, 10.268], [1.298, 2.283, 15.226], [1.251, 8.212, 18.944], [5.28, 10.055, 16.398], [3.765, 7.895, 16.144], [9.2, 5.773, 15.712], [7.51, 3.044, 14.146], [0.138, 2.097, 19.151], [5.56, 7.672, 11.489], [7.481, 4.448, 12.615], [3.994, 9.294, 17.216], [7.951, 6.425, 20.811]]}, "run_times": ["melt and quench of 2 cells with the learned potential PET-MAD, 64 runs (170 atoms): 2,615 to 6,395 s each on 4 vCPUs (AMD EPYC, Intel Xeon).", "r²SCAN relaxation, 128 runs (170 atoms): 99 to 728 s each on 16 vCPUs (AMD EPYC, Intel Xeon).", "HSE06 single point, 4 runs (170 atoms): 606 to 1,028 s each on 16 vCPUs (AMD EPYC, Intel Xeon)."]}